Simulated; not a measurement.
{"formula": "InNbTe2", "space_group": "P-6m2", "property": "band gap", "method": {"name": "HSE06, without phonons or spin–orbit coupling, but for the values that name the coupling", "program": "dft", "known_error": "In our tests HSE06 closed several narrow gaps, of up to 0.3 eV, and an optical one of 0.75 eV. A zero can also be false where the real crystal has a lower symmetry."}, "notes": ["The calculation keeps the crystal's symmetry, so it could miss a gap that needs orbitals or charges to order, or atoms to pair."], "values": {"band_gap_eV": 0.0, "band_gap_with_spin_orbit_eV": 0.0}, "structure": {"cell": {"a": 3.628, "c": 10.003}, "sites": [["In", "1a", 0, 0, 0], ["Nb", "1d", "1/3", "2/3", 0.5], ["Te", "2g", 0, 0, 0.3178]], "relaxed_in": "r²SCAN+rVV10", "starting_structure": "a calculated one from the Alexandria database"}, "ground_state": {"method": "r²SCAN+rVV10", "program": "dft", "energy_above_hull_meV_per_atom": 105, "band_gap_eV": 0.0, "band_gap_with_spin_orbit_eV": 0.0, "magnetic_order": "none"}, "notes_on_the_results": {"notes": ["When HSE06 is made self-consistent with spin–orbit coupling, there is still no gap."]}, "run_times": {"this_property": ["HSE06 single point with band energies (4 atoms, 192 k-points, bands at 6 k-points): 27 s on 16 vCPUs (AMD EPYC).", "HSE06 single point (4 atoms, 192 k-points): 12 s on 16 vCPUs (AMD EPYC).", "r²SCAN+SOC single point with band energies (4 atoms, 324 k-points, with a search for the band edges over many further k-points): 6 s on 16 vCPUs (AMD EPYC).", "HSE06+SOC single point with band energies (4 atoms, 192 k-points, bands at 3 k-points): 2.8 min on 16 vCPUs (AMD EPYC).", "r²SCAN single point, 2 runs (4 atoms): 6 s (147 k-points) and 23 s (2,268 k-points) on 4 vCPUs (Intel Xeon).", "r²SCAN single point with band energies (4 atoms, 484 k-points, bands at 162 k-points): 13 s on 4 vCPUs (Intel Xeon).", "Together these used 59 vCPU-minutes."]}}